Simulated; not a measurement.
{"formula": "MoCr5Ge2", "space_group": "P-4m2", "property": "a calculation that gave no result", "of": {"calculation": "small strains"}, "method": {"name": "small strains, for the crystal as relaxed in r²SCAN", "program": "The DFT code for the ground state"}, "notes": ["The remaining notes are on the crystal's structure and ground state.", "r²SCAN puts the magnetic metals Cr, Fe and Co too low in energy beside many of their compounds, so one that has been made can seem unstable, most of all where that element is among its competing phases.", "r²SCAN can give a metal moments that are too large, or that the real one lacks, and can choose the wrong order."], "caution": "The crystal's structure or ground state is in some doubt; see the notes after the results.", "structure": {"cell": {"a": 4.626, "c": 4.679}, "sites": [["Mo", "1a", 0, 0, 0], ["Cr", "1d", 0, 0, 0.5], ["Cr", "4k", 0.2533, 0.5, 0.2455], ["Ge", "2g", 0, 0.5, 0.7359]], "relaxed_in": "r²SCAN", "starting_structure": "a calculated one from the Open Quantum Materials Database"}, "ground_state": {"method": "r²SCAN", "program": "dft", "energy_above_hull_meV_per_atom": 129, "magnetic_order": "antiferromagnetic"}, "notes_on_the_results": {"notes": ["A strained cell's calculation didn't finish.", "The remaining notes are on the crystal's structure and ground state.", "In its magnetic order, a distortion shifts atoms by up to 0.01 Å, which is averaged out in the structure that is given."]}, "run_times": {"this_calculation": ["r²SCAN relaxation in a fixed cell for the elastic constants, with its SCF unconverged, 6 runs (32 atoms, 396 k-points, spin-polarised): from 61 min to 5.6 h (1 step) on 16 vCPUs (AMD EPYC), summing to 15 h.", "r²SCAN relaxation in a fixed cell for the elastic constants, 2 runs (32 atoms, 396 k-points, spin-polarised): 8.4 min (5 steps) and 12 min (7 steps) on 16 vCPUs (AMD EPYC).", "r²SCAN relaxation in a fixed cell for the elastic constants, 2 runs (32 atoms, 396 k-points, spin-polarised): 2.0 h (8 steps) and 6.2 h (7 steps) on 16 vCPUs (AMD EPYC).", "r²SCAN relaxation in a fixed cell for the elastic constants, unfinished (32 atoms, 396 k-points, spin-polarised): 7.5 h on 16 vCPUs (AMD EPYC).", "Together these used 503 vCPU-hours."]}}